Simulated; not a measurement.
{"formula": "Au2B2SeS3", "space_group": "C2", "property": "Seebeck coefficient against doping and temperature", "of": {"carriers": "electrons"}, "method": {"name": "Boltzmann equation at a constant relaxation time, on HSE06's bands with spin–orbit coupling, as our own script fitted them to its levels and r²SCAN's", "program": "The DFT code and BoltzTraP2 26.3.1", "known_error": "In our only tests with gaps over 1 eV in r²SCAN, on three oxides and TiCoSb, whose gaps reach 2.2 eV, it fell short of all 14 measured coefficients, typically by a third."}, "notes": ["BoltzTraP2 interpolated the bands from 491 k-points that symmetry leaves distinct, and misses further points near the edges by about 2 meV.", "Each mass is that of one parabolic band with as many electrons and the same conductivity or Seebeck coefficient.", "The values without an axis are for grains of all orientations side by side. In so low a symmetry the axes are the conductivity's principal ones, which are found anew at each doping and temperature.", "While one sign of carrier conducts, the coefficient depends on how the relaxation time changes with energy, and not on its length. The second set of values has scattering in proportion to the density of states, which in doped crystals missed measurements by more, nearly always falling short, and sometimes had the wrong sign.", "Doping only moves the Fermi level in the static crystal's bands, which is crude at 10²¹ per cm³. Phonon drag and polarons are left out, and whether the crystal can be so doped or so heated isn't calculated.", "The remaining notes are on the crystal's structure and ground state.", "The gap in r²SCAN is typically 20 to 30% too narrow, by our tests.", "With spin–orbit coupling a gap in r²SCAN is usually too narrow, so it needn't be nearer the real one than the gap without."], "caution": "Some of these results are doubtful; see the notes after them.", "structure": {"cell": {"a": 10.581, "b": 5.369, "c": 5.576, "beta": 122.32}, "sites": [["Au", "4c", 0.1214, 0, 0.8038], ["B", "4c", 0.1324, 0.5211, 0.3888], ["Se", "2a", 0, 0.7155, 0], ["S", "2b", 0, 0.3689, 0.5], ["S", "4c", 0.2295, 0.2528, 0.3184]], "relaxed_in": "r²SCAN", "starting_structure": "a guess, made by putting other elements into a known structure and scaling its cell"}, "values": {"net_doping_per_cm3": [1e+18, 1e+19, 1e+20, 1e+21], "seebeck_coefficient_microvolt_per_K": {"300 K": [-349, -165, -48, null], "600 K": [-443, -250, -100, null], "900 K": [-513, -319, -161, null]}, "seebeck_coefficient_with_scattering_by_density_of_states_microvolt_per_K": {"300 K": [-298, -122, -22, null], "600 K": [-386, -195, -46, null], "900 K": [-439, -244, -73, null]}, "seebeck_coefficient_by_axis_microvolt_per_K": {"best conducting": {"300 K": [-351, -167, -48, null], "600 K": [-443, -250, -97, null], "900 K": [-510, -315, -154, null]}, "second": {"300 K": [-347, -164, -50, null], "600 K": [-444, -252, -103, null], "900 K": [-513, -319, -160, null]}, "third": {"300 K": [-348, -165, -48, null], "600 K": [-442, -250, -102, null], "900 K": [-517, -323, -170, null]}}, "conductivity_over_relaxation_time_1e18_per_ohm_m_s": {"300 K": [0.083, 0.81, 7.1, null], "600 K": [0.078, 0.77, 6.9, null], "900 K": [0.072, 0.71, 6.4, null]}, "conductivity_over_relaxation_time_by_axis_1e18_per_ohm_m_s": {"best conducting": {"300 K": [0.094, 0.94, 8.3, null], "600 K": [0.089, 0.89, 7.9, null], "900 K": [0.082, 0.81, 7.2, null]}, "second": {"300 K": [0.077, 0.76, 6.7, null], "600 K": [0.073, 0.72, 6.5, null], "900 K": [0.067, 0.66, 6.0, null]}, "third": {"300 K": [0.077, 0.75, 6.5, null], "600 K": [0.072, 0.71, 6.3, null], "900 K": [0.067, 0.66, 6.0, null]}}, "fermi_level_above_the_conduction_band_bottom_eV": {"300 K": [-0.04, 0.04, 0.22, null], "600 K": [-0.14, 0.0, 0.2, null], "900 K": [-0.26, -0.07, 0.17, null]}, "conductivity_mass_in_electron_masses": {"300 K": [0.34, 0.35, 0.39, null], "600 K": [0.36, 0.37, 0.41, null], "900 K": [0.39, 0.4, 0.44, null]}, "seebeck_mass_in_electron_masses": {"300 K": [0.32, 0.33, 0.35, null], "600 K": [0.34, 0.34, 0.39, null], "900 K": [0.39, 0.39, 0.48, null]}, "highest_power_factor_over_relaxation_time_1e10_W_per_m_K2_s": {"300 K": 6.6, "600 K": 26, "900 K": 51}, "doping_at_that_power_factor_per_cm3": {"300 K": 5e+20, "600 K": 7e+20, "900 K": 1e+21}, "seebeck_coefficient_at_that_power_factor_microvolt_per_K": {"300 K": -46, "600 K": -87, "900 K": -113}, "with_a_coefficient_of_at_least_100_microvolt_per_K": {"highest_power_factor_over_relaxation_time_1e10_W_per_m_K2_s": {"300 K": 2.3, "600 K": 6.9}, "doping_at_that_power_factor_per_cm3": {"300 K": 2e+19, "600 K": 1e+20}, "seebeck_coefficient_at_that_power_factor_microvolt_per_K": {"300 K": -131, "600 K": -100}}, "gap_of_these_bands_eV": 2.1}, "ground_state": {"method": "r²SCAN", "program": "dft", "energy_above_hull_meV_per_atom": 252, "magnetic_order": "none"}, "notes_on_the_results": {"notes": ["The bands are r²SCAN's, corrected by a fit to HSE06's own levels at 61 k-points. Near the edges the fit misses a point that is left out of it by about 5 meV, on average.", "The bands have a gap of 2.10 eV, against a gap of 1.55 eV in r²SCAN with spin–orbit coupling.", "Within 0.3 eV of their bottom, the conduction bands have minima at Γ (one valley).", "A null Seebeck coefficient at one doping is where the Fermi level would lie over 0.5 eV beyond the gap, which wasn't calculated.", "The highest power factor is sought among the dopings of 10¹⁷ to 10²¹ per cm³ that give the coefficient the carriers' own sign, and leave the Fermi level within 0.5 eV of the gap. At 300, 600 and 900 K it is still rising at one of those limits. At 300 and 600 K its coefficient is under 100 μV/K in size, so the carriers' own conduction of heat would leave a poor thermoelectric.", "The remaining notes are on the crystal's structure and ground state.", "The crystal's relaxation moved far from the starting structure.", "Started from a learned potential's guess instead, DFT relaxes the crystal into another form, with space group C2 and 16.65 Å³ per atom, which is 5 meV per atom lower, and which the energy above the hull doesn't count."]}, "run_times": {"this_property": ["r²SCAN+SOC single point with band energies, 7 runs (8 atoms, 72 k-points): from 9 s (bands at 13 k-points) to 30 s (bands at 127 k-points) on 16 vCPUs (Intel Xeon), summing to 2.3 min.", "r²SCAN+SOC single point with band energies (8 atoms, 72 k-points, bands at 5 k-points): 22 s on 4 vCPUs (Intel Xeon).", "Gaussian-process model of a hybrid's correction to the bands, 3 runs: 2 to 4 s each on 4 vCPUs (Intel Xeon), summing to 9 s.", "HSE06+SOC single point with band energies, 2 runs (8 atoms, 32 k-points, light settings): 47 s (bands at 20 k-points) and 2.6 min (bands at 28 k-points) on 16 vCPUs.", "BoltzTraP2, band interpolation and Boltzmann transport (8 atoms, 12 bands, 491 irreducible k-points): 43 s on 4 vCPUs (Intel Xeon).", "BoltzTraP2, band interpolation and search for valleys (8 atoms, 12 bands, 491 irreducible k-points): 34 s on 4 vCPUs (Intel Xeon).", "Together these used 98 vCPU-minutes."]}}